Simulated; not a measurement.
{"formula": "KCoRhF6", "space_group": "P312", "property": "magnetic ground state among collinear orders", "method": {"name": "r²SCAN+U (U = 2.3 eV on Co)", "program": "dft", "known_error": "On oxides and halides with a U in our tests, it told rightly whether a magnet has a net moment or is an antiferromagnet in 158 of 184, missed measured ordered moments by 0.3 μB on average, and gave an order to 10 of 11 that really have none. Its competing phases and elements may have used any of our builds. Put on one zero, their energies agreed within 0.13 meV per atom in nine of ten, but about one magnetic run in fifty ended in another state."}, "notes": ["The moments are spins alone, and a site's is that within a sphere whose radius is about 0.4 of its atom's shortest bond.", "In our tests on five chlorides and bromides, the gap in r²SCAN with a U was up to 1.5 eV too narrow. We have tested no fluoride, whose gap may be several eV too narrow."], "caution": "Some of these results are doubtful; see the notes after them.", "values": {"magnetic_order": "ferromagnetic", "kind_of_order_is_decided_in_this_method": false, "net_moment_μB_per_formula_unit": 3.0, "magnetisation_T": 0.25, "site_moments_μB": {"Co": 2.65}}, "structure": {"cell": {"a": 5.34, "c": 5.746}, "sites": [["K", "1a", 0, 0, 0], ["Co", "1d", "1/3", "2/3", 0.5], ["Rh", "1f", "2/3", "1/3", 0.5], ["F", "6l", 0.3637, 0.0094, 0.686]], "relaxed_in": "r²SCAN+U (U = 2.3 eV on Co)", "starting_structure": "a calculated one from the Alexandria database"}, "ground_state": {"method": "r²SCAN+U", "program": "dft", "energy_above_hull_meV_per_atom": 6}, "notes_on_the_results": {"notes": ["The lowest orders that were compared lie within 1 meV per magnetic atom of each other, so in this method the crystal would order only below about 10 K, if at all, unless other pairs of spins couple more strongly.", "The magnetic order is undecided, since the lowest states are too close to rank with confidence. One of them has opposed spins and no net moment, and the values are for another.", "This is the lowest state found from five collinear starts. With the full k-points, and relaxed only where that promised a gain, the best other state, in which the share of Co–Co pairs that are opposed is none at 5.34 Å and all at 5.75 Å, lies within 0.1 meV per Co of it.", "The electrons with a U may settle in several states, and this is the lowest that a search found in this cell. A run that starts from free atoms' orbitals, with high parallel spins, ends instead in a metal. That lies 113 meV per atom above the lowest state that a search of the orbitals finds, with both on a starting guess that a learned potential had relaxed and DFT hadn't."]}}